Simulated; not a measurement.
{"formula": "Ba3FeN3", "space_group": "P6_3/m", "property": "surface energy and band edges", "of": {"face": "(1 0 -1 1)", "termination": "Ba, with Ba at 0.59 Å and N at 0.73 Å beneath it as cut"}, "method": {"name": "r²SCAN on a slab, with HSE06 for the band edges that are marked so", "program": "dft", "known_error": "Magnets with a gap are untested, and on ten faces of other crystals ionisation energies were on average 0.8 eV too low in r²SCAN and 0.4 eV off in HSE06, and up to 1.7 and 1.1 too low."}, "notes": ["Those differ slightly, which adds to the error of any difference between the runs, and can by itself fail a check.", "The slab was started in the crystal's magnetic order, and no other was tried at the face.", "The band edges are the crystal's own, and leave out the face's states in the gap.", "The moments are sizes, for each element's outermost atoms, however deep those lie. Each is within a sphere whose radius is about 0.4 of its atom's shortest bond, so a change in that bond at the face changes the value by that alone.", "The cut breaks 13.8 Ba–N (2.84 to 3.15 Å) bonds per nm², for the two new faces together.", "The slab's atoms weren't shaken in DFT, so any distortion that orders the orbitals at the face may have been missed. In our tests with a U on six faces whose ions have a choice of orbitals, shaking lowered two surface energies, by 12 and 23%.", "The slab is bare and stoichiometric. A learned potential (PET-OMat) chose its cut and starting positions, from which r²SCAN relaxed it, with its middle held. A reconstruction may have been missed.", "The remaining notes are on the crystal's structure and ground state.", "r²SCAN can choose the wrong magnetic order, or give one to a crystal that really has none."], "caution": "The crystal's structure or ground state is in some doubt; see the notes after the results.", "values": {"surface_energy_J_per_m2": 0.55, "ionisation_energy_eV": 1.91, "electron_affinity_eV": 1.64, "ionisation_energy_hse06_eV": 1.87, "electron_affinity_hse06_eV": 1.59, "gap_at_face_eV": 0.1, "empty_surface_states_below_conduction_bottom_eV": 0.17, "tensile_surface_stress_averaged_over_directions_N_per_m": 0.1, "outer_atoms_move_out_from_slab_middle_A": {"Ba": -0.13}, "moment_within_spheres_of_topmost_atoms_μB": {"Fe": 1.47}, "their_moment_within_spheres_in_the_crystal_μB": {"Fe": 1.56}}, "structure": {"cell": {"a": 8.106, "c": 5.554}, "sites": [["Ba", "6h", 0.3634, 0.0836, 0.25], ["Fe", "2c", "1/3", "2/3", 0.25], ["N", "6h", 0.1293, 0.6822, 0.25]], "relaxed_in": "r²SCAN", "starting_structure": "a calculated one from the Materials Project", "slab": {"atoms": 70, "thickness_A": 21.8, "surface_cell": {"a": 8.11, "b": 9.83, "gamma": 65.6}}}, "ground_state": {"method": "r²SCAN", "program": "dft", "energy_above_hull_meV_per_atom": 0, "magnetic_order": "antiferromagnetic"}, "notes_on_the_results": {"notes": ["The remaining notes are on the crystal's structure and ground state.", "Calculated moments can open a gap as narrow as this crystal's in one that is really a metal, as r²SCAN's do in TaSe₂, though a real gap may also be wider."]}, "run_times": {"this_property": ["The learned potential PET-OMat, first guess at the structure, which DFT may not use (14 atoms): 18 s on 4 vCPUs (AMD EPYC).", "The learned potential PET-OMat, screening and relaxations of candidate slabs, 4 runs: from 35 s (at most 96 atoms, 1 face) to 8.2 min (at most 96 atoms, 12 faces) on 16 vCPUs, summing to 12 min.", "r²SCAN relaxation in a fixed cell, 6 runs (spin-polarised, cell with vacuum): from 40 s (28 atoms, 9 k-points, 5 steps) to 3.7 min (70 atoms, 9 k-points, 5 steps) on 16 vCPUs (AMD EPYC), summing to 10 min.", "r²SCAN single point, 8 runs (spin-polarised, cell with vacuum): from 25 s (28 atoms, 6 k-points) to 4.0 min (70 atoms, 12 k-points) on 16 vCPUs (AMD EPYC), summing to 11 min.", "r²SCAN single point, 4 runs (spin-polarised): from 35 s (14 atoms, 112 k-points) to 93 s (14 atoms, 96 k-points) on 4 vCPUs (AMD EPYC), summing to 4.0 min.", "r²SCAN single point with band energies, 3 runs (spin-polarised, cell with vacuum): from 90 s (42 atoms, 16 k-points, bands at 8 k-points) to 8.2 min (70 atoms, 12 k-points, bands at 17 k-points) on 16 vCPUs (AMD EPYC), summing to 13 min.", "r²SCAN single point with band energies, 2 runs (14 atoms, bands at 1 k-point, spin-polarised): 21 s (36 k-points) and 35 s (96 k-points) on 4 vCPUs (AMD EPYC).", "HSE06 single point with band energies, 2 runs (14 atoms, 36 k-points, spin-polarised): 69 s (bands at 1 k-point) and 80 s (bands at 3 k-points) on 16 vCPUs (AMD EPYC).", "PBEsol+U single point, 4 runs (14 atoms, 12 k-points, spin-polarised): 10 to 23 s each on 4 vCPUs (AMD EPYC), summing to 65 s.", "PBEsol+U search for the lowest filling of the orbitals (14 atoms, 12 k-points, spin-polarised, light settings): 12 s on 4 vCPUs (AMD EPYC).", "HSE06 single point with band energies (14 atoms, 36 k-points, bands at 1 k-point, spin-polarised): 3.6 min on 16 vCPUs (AMD EPYC).", "HSE06 single point, 3 runs (spin-polarised, cell with vacuum): from 15 min (28 atoms, 4 k-points) to 70 min (42 atoms, 4 k-points) on 16 vCPUs (AMD EPYC), summing to 1.8 h.", "Together these used 43 vCPU-hours.", "These runs were for 3 cuts of its faces together."]}}